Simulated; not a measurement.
{"material": "W(110) on Sr₂TiO₄(001) (K₂NiF₄ structure)", "family": "metal films on oxides and halides", "design": {"metal": "W(110)", "substrate": "Sr2TiO4(001)"}, "interface": "W(110) on Sr₂TiO₄(001) (K₂NiF₄ structure)", "metal_structure": "bcc", "model": "A clean film on a clean face, at 0 K. It is strained to a common cell with at least six of its atoms to a layer, and never to a smaller one or a multiple of that, even where the two lattices match, so it usually meets the face at many different sites. The work of adhesion is the work to part them, or twice the metal's surface energy if that is less. The contact angle follows from it by the Young–Dupré equation.", "method": "r²SCAN+rVV10 with PAW at 450 eV, in the DFT code. The learned potential PET-MAD searched for the face's reconstruction and the film's placing, and DFT relaxed the lowest that it found, with the ceramic's lower half held and the film's outer layers rigid. There is no dipole correction. Each material's crystal and surface energy, and an insulator's band edges, were calculated once beforehand, and aren't among this design's timed runs.", "check_against_measurements": {"summary": "The work of adhesion was compared with published wetting, mostly read at second hand (Harding 1970, Ogino 1973, Li 1992, Gladkikh 2015, and others). Nearly all is of liquid drops, whose works were divided by 0.78, the median ratio of the liquids' measured tensions to the calculated surface energies. On 46 pairs, changes were 0.73 J/m² off, against 0.84 for predicting none, but changes of substrate alone were no better than predicting none, and Fe, Co and Ni on silica came out about 1 J/m² too low. So the least change is supported only for a change of metal. A single contact angle, fitted to all pairs, does better, at 0.60. Pairs that reacted in the laboratory were left out, though some are allowed here, such as Ti on MgO. The angle was not scored, and the height and the barrier are unchecked. Three pairs that were found later, on Y₂O₃ and BaTiO₃, were missed by 0.4 to 0.6 J/m², and leave those figures nearly as they are. Only 16 of the listed crystals were compared, so the rest are unchecked, as are films of Sb, Bi and compounds.", "properties": {"work of adhesion": {"bar": "missed, with an error in a change of 0.73 J/m² where at most 0.45 was allowed, and 73% of signs right where 80% were needed", "least_change_taken_as_resolved": "0.8 J/m²"}}, "failed": {"a work of adhesion's change between two substrates": "an error in a change of 0.68 J/m², against a bar of 0.45 and 0.60 for predicting no change"}}, "warnings": ["A barrier below about 1 eV may be no barrier at all, since r²SCAN's Fermi level stops near its own conduction edge, which lies up to 0.8 eV below HSE06's.", "There is no Hubbard U, and no spin unless the metal is a magnet, so electrons that pass to the oxide's cations are poorly described."], "caution": "Some of these results are doubtful; see the notes after them.", "work_of_adhesion_J_per_m2": 1.44, "work_to_part_J_per_m2": 1.44, "work_to_part_before_sides_relax_J_per_m2": 2.97, "work_to_part_by_PET_MAD_J_per_m2": 1.01, "given_back_as_sides_relax_J_per_m2": {"film": 0.77, "ceramic": 0.76}, "contact_angle_degrees": 129, "metal_surface_energy_J_per_m2": 3.91, "ceramic_surface_energy_mean_of_both_faces_J_per_m2": 0.91, "first_layer_above_highest_ceramic_atom_angstrom": 2.29, "first_layer_to_nearest_ceramic_atom": {"W–O": {"least_angstrom": 1.94, "mean_angstrom": 2.94, "film_atoms": 6, "film_atoms_near_the_least": 2, "near_means_within_angstrom": 0.35}, "W–Sr": {"least_angstrom": 3.06, "mean_angstrom": 3.29, "film_atoms": 6, "film_atoms_near_the_least": 4, "near_means_within_angstrom": 0.35}, "W–Ti": {"least_angstrom": 4.49, "mean_angstrom": 5.01, "film_atoms": 6, "film_atoms_near_the_least": 2, "near_means_within_angstrom": 0.35}}, "in_the_top_angstrom_of_a_cell_of_the_bare_face": "1 O and 1 Sr", "area_angstrom2": 45.0, "film_principal_strains": [0.0616, 0.0008], "angle_as_laid_between_film_shortest_in_plane_bond_and_face_shortest_repeat_degrees": 26.6, "k_mesh": [5, 3, 1], "electron_barrier_with_HSE06_edges_eV": -0.34, "ceramic_HSE06_gap_on_its_mesh_eV": 3.54, "barrier_range_over_the_middle_atoms_eV": 1.27, "barrier_definition": "The bulk's HSE06 conduction edge, lined up on the electrostatic potential at the slab's middle atoms, less the slab's r²SCAN+rVV10 Fermi level. The range is the span of those atoms' line-ups. That span is between single sites of a thin, relaxed slab, and isn't the mean's error. In 173 test designs the innermost atoms alone moved the mean by at most about 0.25 eV.", "bulk_HSE06_and_r2SCAN_edges_seconds_on_16_CPUs": 85, "crystals": ["Sr₂TiO₄ is indexed in I4/mmm, with a = 3.875 Å, c = 12.558 Å, as DFT relaxed it. It started from the Crystallography Open Database's entry 1517788, which PET-MAD relaxed first."], "structure_relaxed_by_PET_MAD": {"cell_angstrom": [[3.875, 3.875, 0.0], [-7.75, 3.875, 0.0], [0.0, 0.0, 30.639]], "elements": ["O", "O", "O", "Sr", "Sr", "Sr", "Ti", "Ti", "Ti", "O", "O", "O", "O", "O", "O", "Sr", "Sr", "Sr", "O", "O", "O", "O", "O", "O", "Sr", "Sr", "Sr", "Ti", "Ti", "Ti", "O", "O", "O", "O", "O", "O", "Sr", "Sr", "Sr", "O", "O", "O", "W", "W", "W", "W", "W", "W", "W", "W", "W", "W", "W", "W", "W", "W", "W", "W", "W", "W", "W", "W", "W", "W", "W", "W"], "positions_angstrom": [[-3.874, 3.878, 5.5], [0.001, 0.003, 5.5], [0.001, 3.878, 5.5], [-1.941, 5.809, 5.659], [-5.816, 5.809, 5.659], [-1.941, 1.934, 5.659], [-3.876, 3.873, 7.447], [-3.876, 7.748, 7.447], [-0.001, 3.873, 7.447], [-1.939, 3.872, 7.456], [-5.814, 3.872, 7.456], [1.936, 3.872, 7.456], [-3.879, 5.811, 7.457], [-0.004, 1.936, 7.457], [-0.004, 5.811, 7.457], [-1.938, 5.812, 9.307], [1.938, 1.938, 9.307], [-1.938, 1.938, 9.307], [-3.875, 3.875, 9.466], [0.0, 0.0, 9.466], [-0.0, 3.875, 9.466], [-2.019, 5.849, 11.839], [2.018, 1.901, 11.838], [-1.937, 1.936, 11.798], [-3.816, 3.826, 11.927], [-0.054, 0.05, 11.928], [0.004, 3.877, 11.941], [-1.946, 5.837, 13.692], [1.948, 1.916, 13.692], [-1.937, 1.938, 13.848], [-3.872, 5.817, 14.002], [0.04, 1.928, 13.785], [-0.036, 5.825, 13.782], [-1.934, 3.924, 13.83], [-5.806, 3.878, 13.893], [1.939, 3.829, 13.824], [-3.814, 3.837, 15.679], [-0.053, 0.04, 15.678], [0.005, 3.876, 15.621], [-1.748, 5.95, 16.205], [-5.996, 5.697, 16.205], [-1.938, 1.931, 15.684], [-1.691, 6.041, 18.137], [0.982, 4.851, 18.651], [-4.091, 7.487, 18.719], [0.237, 8.038, 18.719], [2.915, 6.806, 18.652], [-2.175, 9.487, 18.135], [-1.927, 7.762, 20.706], [0.6, 6.442, 20.714], [3.294, 5.209, 20.714], [-3.867, 5.826, 20.702], [-1.295, 4.506, 20.711], [1.316, 3.27, 20.711], [-1.605, 6.147, 22.904], [0.978, 4.856, 22.904], [-4.189, 7.439, 22.904], [0.332, 8.085, 22.904], [2.915, 6.793, 22.904], [-2.251, 9.376, 22.904], [-1.928, 7.762, 25.139], [0.655, 6.47, 25.139], [3.238, 5.179, 25.139], [-3.866, 5.824, 25.139], [-1.282, 4.533, 25.139], [1.301, 3.241, 25.139]]}, "structure_relaxed_by_DFT": {"cell_angstrom": [[3.875, 3.875, 0.0], [-7.75, 3.875, 0.0], [0.0, 0.0, 30.639]], "elements": ["O", "O", "O", "Sr", "Sr", "Sr", "Ti", "Ti", "Ti", "O", "O", "O", "O", "O", "O", "Sr", "Sr", "Sr", "O", "O", "O", "O", "O", "O", "Sr", "Sr", "Sr", "Ti", "Ti", "Ti", "O", "O", "O", "O", "O", "O", "Sr", "Sr", "Sr", "O", "O", "O", "W", "W", "W", "W", "W", "W", "W", "W", "W", "W", "W", "W", "W", "W", "W", "W", "W", "W", "W", "W", "W", "W", "W", "W"], "positions_angstrom": [[-3.874, 3.878, 5.5], [0.001, 0.003, 5.5], [0.001, 3.878, 5.5], [-1.941, 5.809, 5.659], [-5.816, 5.809, 5.659], [-1.941, 1.934, 5.659], [-3.876, 3.873, 7.447], [-3.876, 7.748, 7.447], [-0.001, 3.873, 7.447], [-1.939, 3.872, 7.456], [-5.814, 3.872, 7.456], [1.936, 3.872, 7.456], [-3.879, 5.811, 7.457], [-0.004, 1.936, 7.457], [-0.004, 5.811, 7.457], [-1.938, 5.812, 9.307], [1.938, 1.938, 9.307], [-1.938, 1.938, 9.307], [-3.875, 3.875, 9.466], [0.0, 0.0, 9.466], [0.0, 3.875, 9.466], [-2.023, 5.856, 11.8], [2.026, 1.895, 11.799], [-1.936, 1.94, 11.76], [-3.821, 3.832, 11.929], [-0.051, 0.046, 11.929], [0.001, 3.876, 11.946], [-1.943, 5.834, 13.654], [1.947, 1.919, 13.653], [-1.936, 1.939, 13.823], [-3.873, 5.814, 13.972], [0.038, 1.931, 13.752], [-0.035, 5.821, 13.75], [-1.933, 3.922, 13.794], [-5.811, 3.876, 13.857], [1.936, 3.83, 13.79], [-3.828, 3.846, 15.639], [-0.042, 0.032, 15.639], [0.002, 3.877, 15.6], [-1.722, 5.943, 16.192], [-6.022, 5.692, 16.192], [-1.938, 1.935, 15.647], [-1.678, 6.046, 18.131], [0.978, 4.862, 18.626], [-4.123, 7.47, 18.68], [0.259, 8.043, 18.679], [2.907, 6.779, 18.628], [-2.188, 9.467, 18.13], [-1.932, 7.757, 20.678], [0.596, 6.441, 20.671], [3.289, 5.198, 20.671], [-3.87, 5.819, 20.656], [-1.299, 4.515, 20.673], [1.31, 3.249, 20.672], [-1.609, 6.142, 22.854], [0.974, 4.851, 22.854], [-4.193, 7.434, 22.854], [0.328, 8.08, 22.854], [2.912, 6.788, 22.854], [-2.255, 9.372, 22.854], [-1.932, 7.757, 25.089], [0.651, 6.465, 25.089], [3.234, 5.174, 25.089], [-3.87, 5.82, 25.089], [-1.286, 4.528, 25.089], [1.297, 3.236, 25.089]]}, "notes_on_the_results": {"known_limit": "The work to part is the strained film's, while the metal's surface energy is the unstrained one. The contact angle, the cap on the work of adhesion and any interface energy therefore mix the two, and may be biased where the strain changes the film's area by over 5%, as it does in this cell. The size of that bias wasn't calculated. The size of a negative barrier is unsure. Such a value says only that this method finds no barrier, with r²SCAN+rVV10's Fermi level above even HSE06's bulk conduction edge. Electrons can then enter the ceramic and bend its bands over 1 to 3 nm, so the value depends on the depth at which it's read, which here is the middle of a thin slab. On TiO₂ and titanates, and less so on NaTaO₃ and WO₃, a negative value may come more from the line-up than from bending, as it depends on which atoms place the edge. Which atoms place the edge correctly wasn't established.", "warnings": ["This interface has reacted: the film has pulled 2 O out of place, breaking each one's shortest bond to the ceramic. So these works are not those of an intact interface.", "The ceramic's top, from which the height is taken, is at its highest O, and 0.47 Å above the bare face's. Of the atoms in its outer 1 Å, 2 of 3 O have risen by 0.47 Å. The rest have kept their heights within 0.1 Å."]}, "run_times": ["search of a film's placings with PET-MAD (66 atoms): 51 s on 16 vCPUs (AMD EPYC).", "r²SCAN+rVV10 relaxation of a slab, 5 runs (24 to 66 atoms): 29 to 380 s each on 16 vCPUs (AMD EPYC, Intel Xeon).", "r²SCAN+rVV10 levels of a slab (66 atoms): 66 s on 16 vCPUs (Intel Xeon)."]}